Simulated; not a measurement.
{"material": "amorphous SiO₂/largely crystalline HfO₂ with an oxide layer of Ti, at 10.9×10¹⁴ cations/cm²", "family": "thinner and thicker dipole layers between amorphous silica and largely crystalline hafnia", "design": {"dopant": "Ti", "codopant": null, "share": 50, "cations": 12}, "added_cations_1e14_per_cm2": {"Ti": 10.88}, "method": "Learned potentials made this structure. NEP89 quenched the two films, and PET-MAD relaxed them, and then, with every mass set to 25 u, melted the middle of the stack at 5000 K, held it at 3200 K for 4.5 ps, cooled it to 1400 K in 9 ps and then to 100 K, and relaxed it. r²SCAN at 500 eV (PAW, Γ point, dipole correction) then relaxed it for up to 12 steps, towards 0.12 eV/Å. Atoms tagged 0 stayed where the potentials put them, and those tagged 2 moved as one body. The undoped stacks' and crystalline oxides' values were calculated beforehand in the DFT code, with the same PAW files. A threshold shift is the vacuum step of a blank, which is the same stack with a layer of HfO₂, less this stack's. The blank's layer has as many cations as this one. What HSE06 adds to the blank is taken from a blank with eight. No cell was tested for whether bonds still join the silica to the hafnia.", "check_against_measurements": "At this dose the method failed its check. With La, Al and Y, mean shifts from the blank were 0.37 V off, where predicting no shift gives 0.29, though the three came out in the measured order. From the stack with no layer, which wasn't the check's zero, they were 0.20 V off. The measured values were interpolated or scaled from other doses, and the other elements and quantities are unchecked at this one. Measured with Ti alone, in other stacks: about +0.25 V for 1 nm of its oxide (Maeng et al., Applied Physics Letters 96, 082905, 2010).", "limits": "There is no silicon channel, gate metal or fixed charge, and the layer was put at the interface by hand. The potentials have no explicit long-range electrostatics. PET-MAD's energies favour large dipoles more than r²SCAN's do, so it probably exaggerates differences between layers. The slab's free faces can set its gap. The melt's height is fixed by an assumed volume for each oxide, which the added thickness mostly repeats.", "note": "This is one small glass. Its step scatters from glass to glass by 0.6 to 1.2 V, depending on the layer, so only the mean of many is a prediction. A state's shares are as the DFT code divides it among the atoms, and another division would give other shares.", "zero_of_the_shifts": "The blank only adds HfO₂ to HfO₂, which should shift nothing, yet its vacuum step lies 0.41 ± 0.05 V from that of the stack with no layer, for an unknown cause. So the zero of these shifts is unsure by about that much, and those from the blank were mostly more negative than the measured ones. This layer's mean shift is negative from the blank and positive from the stack with no layer, so the calculation doesn't show which way it moves a threshold.", "threshold_shift_of_all_cells_V": {"mean": -0.198, "standard_error": 0.073, "cells": 126, "mean_from_the_stack_with_no_layer": 0.211}, "r2SCAN": {"vacuum_step_hafnia_less_silica_eV": -1.257, "slab_gap_eV": 3.125, "highest_filled_state_shares": {"O": 0.95, "Si": 0.0, "Hf": 0.04, "Ti": 0.0}, "lowest_empty_state_shares": {"O": 0.19, "Si": 0.0, "Hf": 0.01, "Ti": 0.8}, "threshold_shift_V": -0.082, "largest_force_left_eV_per_angstrom": 0.075, "dopants": {"Ti": {"effective_coordination_number": 4.88, "oxygen_bond_angstrom": 1.907, "share_of_its_oxygens_on_Si": 0.33, "share_of_its_oxygens_on_Hf": 0.33}}, "Si_O_Si_bridges": 42, "oxygens_on_one_Si": 12, "O_O_bonds": 0}, "structure_from_the_learned_potentials": {"cell_angstrom": [10.5, 10.5, 30.0], "elements": "O O O O O O O O O O Si O O Si O Si O Si Si Si O O Si O Si Si O O O O O O O O O Si Si Si Si O O O O Si Si Si Si O O O O O O Si O Si Si Si O Si Si O O O Si O O O O O O O Hf O O Hf O O O Hf Hf O Hf O Hf Hf Hf Hf O Hf O O Hf O O O Hf Hf Hf O O O O O O O O O O O O Hf Hf O Hf Hf O O O Hf O O Hf O O O O O Hf O O O O O O Hf O O Hf O O O O Hf Ti Ti Ti O O O O O Ti O O O O O O Ti O O O Ti O O Ti Ti Ti O O Ti O O O O Ti O O Ti", "tags": "000000101001100110010111001110000001011111110011010100101011101010111111111211222211112211212122112222211112221211221211111121212122122122112222111111111111111111111111111111111111", "positions_angstrom": [[5.554, 1.892, 6.235], [6.562, 4.452, 5.727], [10.26, 9.547, 7.672], [0.335, 1.472, 8.791], [4.855, 10.169, 7.599], [3.696, 0.195, 5.259], [6.836, 3.571, 12.348], [0.95, 10.071, 5.346], [10.135, 6.6, 12.266], [6.982, 8.707, 7.7], [5.445, 3.518, 6.529], [3.395, 6.605, 15.611], [0.638, 1.31, 11.447], [2.313, 3.588, 6.163], [0.058, 5.784, 7.938], [3.438, 6.91, 9.315], [8.272, 7.844, 14.02], [0.138, 5.9, 6.323], [1.889, 1.726, 8.395], [7.513, 3.967, 13.772], [4.656, 7.613, 8.505], [2.873, 5.471, 8.679], [9.3, 6.617, 13.653], [7.73, 3.604, 9.782], [2.177, 0.62, 5.719], [10.296, 10.442, 9.001], [6.327, 1.463, 10.827], [0.546, 1.755, 14.221], [8.74, 2.062, 11.582], [8.821, 9.131, 5.642], [3.919, 3.954, 6.071], [5.776, 3.847, 8.119], [0.394, 7.495, 5.974], [2.238, 0.575, 7.327], [6.264, 9.827, 5.459], [6.162, 10.41, 11.253], [7.304, 8.705, 6.087], [1.833, 0.438, 10.789], [1.288, 5.909, 9.059], [3.607, 9.542, 15.187], [9.135, 10.48, 10.132], [6.112, 5.534, 10.055], [1.865, 7.446, 9.331], [0.74, 5.404, 12.064], [7.601, 5.665, 6.169], [6.919, 4.729, 8.923], [9.622, 0.742, 11.542], [10.201, 2.151, 19.08], [7.612, 5.646, 7.792], [4.026, 6.841, 10.816], [9.173, 5.46, 5.723], [9.605, 10.442, 12.951], [2.057, 3.175, 7.71], [10.387, 9.056, 6.13], [1.085, 9.844, 9.858], [5.102, 0.3, 6.115], [5.375, 6.117, 11.374], [5.566, 8.991, 8.465], [0.838, 5.195, 10.452], [10.346, 0.257, 14.365], [7.37, 2.698, 11.092], [7.103, 7.134, 5.632], [0.263, 4.041, 12.821], [1.957, 2.213, 5.296], [10.252, 3.178, 14.105], [1.336, 4.87, 5.813], [5.687, 9.553, 9.969], [8.66, 2.862, 14.09], [2.125, 5.864, 12.797], [10.416, 6.596, 14.834], [2.698, 1.438, 9.791], [7.398, 9.637, 11.962], [4.74, 3.539, 18.857], [8.105, 1.108, 18.256], [8.225, 7.088, 21.09], [1.286, 7.346, 23.209], [4.778, 4.627, 20.569], [8.384, 1.959, 21.034], [8.286, 5.98, 24.685], [10.036, 4.681, 24.314], [4.788, 2.097, 23.212], [4.788, 5.978, 24.681], [10.013, 5.776, 20.547], [9.977, 9.834, 18.814], [1.339, 3.333, 19.151], [8.139, 8.488, 19.549], [6.534, 9.93, 24.311], [6.539, 4.684, 24.312], [10.154, 4.654, 18.594], [6.68, 0.848, 20.628], [6.534, 8.457, 22.919], [1.242, 4.634, 20.701], [1.285, 2.095, 23.213], [9.918, 7.342, 19.222], [1.285, 8.786, 24.734], [8.284, 0.728, 24.688], [4.786, 8.342, 19.219], [10.042, 0.679, 20.531], [10.034, 9.932, 24.312], [3.037, 3.207, 22.927], [10.036, 3.207, 22.926], [8.283, 8.787, 24.731], [4.789, 3.537, 24.738], [6.149, 9.636, 19.835], [1.272, 9.932, 20.612], [4.754, 7.15, 21.05], [2.932, 4.851, 18.781], [4.782, 0.728, 24.684], [10.036, 8.457, 22.922], [3.036, 8.458, 22.922], [1.866, 0.786, 16.417], [8.285, 7.345, 23.206], [2.989, 5.893, 20.586], [3.111, 2.293, 19.282], [4.785, 7.346, 23.207], [3.037, 4.681, 24.314], [1.275, 1.937, 21.052], [1.287, 5.976, 24.682], [4.74, 7.541, 13.714], [6.567, 5.727, 20.536], [9.65, 8.476, 16.425], [2.954, 7.399, 19.226], [1.167, 8.448, 19.268], [1.243, 7.134, 21.047], [8.287, 3.538, 24.738], [6.525, 7.201, 19.144], [10.033, 5.928, 22.726], [6.408, 8.958, 15.053], [8.286, 2.095, 23.214], [4.782, 1.458, 21.169], [1.285, 3.535, 24.741], [3.028, 0.679, 22.727], [6.319, 2.354, 19.321], [3.036, 5.93, 22.727], [10.032, 0.679, 22.728], [2.943, 0.787, 20.615], [4.786, 8.786, 24.735], [6.533, 0.68, 22.727], [8.274, 3.15, 18.909], [8.33, 4.596, 20.524], [1.283, 0.727, 24.686], [6.538, 5.93, 22.724], [6.539, 3.208, 22.924], [3.034, 9.933, 24.312], [6.584, 8.468, 13.15], [3.262, 10.22, 17.061], [3.595, 10.432, 13.515], [6.168, 6.774, 16.23], [1.981, 3.393, 17.077], [3.43, 10.039, 19.079], [8.232, 3.76, 17.0], [6.506, 7.123, 11.954], [4.764, 7.958, 15.507], [4.796, 5.148, 12.554], [2.629, 10.235, 11.99], [1.172, 6.122, 16.926], [7.631, 9.049, 17.54], [9.299, 0.433, 15.598], [4.596, 8.72, 17.279], [2.872, 5.083, 16.724], [8.408, 9.941, 20.861], [10.497, 4.01, 15.473], [4.172, 1.38, 16.826], [2.854, 2.182, 15.834], [5.204, 10.153, 12.594], [4.739, 4.461, 17.049], [7.7, 7.912, 16.02], [3.586, 5.666, 13.822], [0.739, 8.068, 15.838], [1.713, 8.828, 17.301], [0.846, 9.478, 14.616], [8.962, 10.405, 17.304], [3.42, 1.56, 14.102], [6.615, 4.682, 18.66], [3.082, 4.231, 14.972], [8.321, 5.352, 13.612], [6.771, 4.922, 16.679], [8.407, 6.163, 16.554], [6.481, 4.179, 14.995], [10.038, 5.21, 16.712]]}, "structure_after_r2SCAN": {"cell_angstrom": [10.5, 10.5, 30.0], "elements": "O O O O O O O O O O Si O O Si O Si O Si Si Si O O Si O Si Si O O O O O O O O O Si Si Si Si O O O O Si Si Si Si O O O O O O Si O Si Si Si O Si Si O O O Si O O O O O O O Hf O O Hf O O O Hf Hf O Hf O Hf Hf Hf Hf O Hf O O Hf O O O Hf Hf Hf O O O O O O O O O O O O Hf Hf O Hf Hf O O O Hf O O Hf O O O O O Hf O O O O O O Hf O O Hf O O O O Hf Ti Ti Ti O O O O O Ti O O O O O O Ti O O O Ti O O Ti Ti Ti O O Ti O O O O Ti O O Ti", "tags": "000000101001100110010111001110000001011111110011010100101011101010111111111211222211112211212122112222211112221211221211111121212122122122112222111111111111111111111111111111111111", "positions_angstrom": [[5.554, 1.892, 6.235], [6.562, 4.452, 5.727], [10.26, 9.547, 7.672], [0.335, 1.472, 8.791], [4.855, 10.169, 7.599], [3.696, 0.195, 5.259], [6.861, 3.679, 12.302], [0.95, 10.071, 5.346], [10.134, 6.769, 12.216], [6.982, 8.707, 7.7], [5.445, 3.518, 6.529], [3.412, 6.826, 15.521], [0.652, 1.326, 11.437], [2.313, 3.588, 6.163], [0.058, 5.784, 7.938], [3.431, 6.923, 9.302], [8.262, 8.009, 13.95], [0.138, 5.9, 6.323], [1.889, 1.726, 8.395], [7.513, 4.125, 13.724], [4.656, 7.613, 8.505], [2.867, 5.475, 8.7], [9.289, 6.783, 13.594], [7.796, 3.654, 9.753], [2.177, 0.62, 5.719], [10.296, 10.442, 9.001], [6.36, 1.568, 10.748], [0.553, 1.942, 14.153], [8.769, 2.141, 11.572], [8.821, 9.131, 5.642], [3.919, 3.954, 6.071], [5.776, 3.847, 8.119], [0.394, 7.495, 5.974], [2.238, 0.575, 7.327], [6.264, 9.827, 5.459], [6.167, 10.526, 11.18], [7.304, 8.705, 6.087], [1.835, 0.441, 10.782], [1.288, 5.95, 9.039], [3.621, 9.759, 15.104], [9.137, 10.528, 10.127], [6.106, 5.533, 10.057], [1.872, 7.489, 9.274], [0.733, 5.566, 12.032], [7.601, 5.665, 6.169], [6.919, 4.729, 8.923], [9.622, 0.803, 11.526], [10.236, 2.48, 18.965], [7.612, 5.646, 7.792], [4.023, 6.887, 10.8], [9.173, 5.46, 5.723], [9.575, 10.559, 12.963], [2.057, 3.175, 7.71], [10.387, 9.056, 6.13], [1.074, 9.842, 9.867], [5.102, 0.3, 6.115], [5.399, 6.206, 11.345], [5.566, 8.991, 8.465], [0.818, 5.286, 10.438], [10.359, 0.453, 14.327], [7.408, 2.781, 11.071], [7.103, 7.134, 5.632], [0.254, 4.214, 12.794], [1.957, 2.213, 5.296], [10.248, 3.359, 14.076], [1.336, 4.87, 5.813], [5.684, 9.603, 9.949], [8.662, 3.037, 14.071], [2.123, 6.046, 12.733], [10.394, 6.787, 14.79], [2.703, 1.43, 9.782], [7.408, 9.769, 11.895], [4.774, 3.888, 18.792], [8.113, 1.375, 18.291], [8.259, 7.438, 20.988], [1.326, 7.712, 23.094], [4.803, 4.999, 20.479], [8.422, 2.316, 20.924], [8.326, 6.347, 24.57], [10.076, 5.047, 24.199], [4.828, 2.463, 23.098], [4.828, 6.344, 24.567], [10.049, 6.117, 20.44], [9.99, 10.142, 18.72], [1.365, 3.662, 19.073], [8.16, 8.832, 19.475], [6.574, 10.296, 24.196], [6.579, 5.051, 24.197], [10.186, 4.983, 18.507], [6.724, 1.191, 20.504], [6.575, 8.823, 22.805], [1.284, 4.99, 20.61], [1.325, 2.461, 23.099], [9.941, 7.668, 19.113], [1.325, 9.152, 24.62], [8.324, 1.094, 24.574], [4.833, 8.674, 19.124], [10.073, 1.016, 20.415], [10.074, 10.298, 24.198], [3.077, 3.573, 22.813], [10.076, 3.573, 22.811], [8.323, 9.153, 24.617], [4.83, 3.904, 24.624], [6.203, 9.965, 19.74], [1.318, 10.298, 20.473], [4.793, 7.516, 20.947], [2.952, 5.185, 18.678], [4.823, 1.094, 24.569], [10.076, 8.823, 22.807], [3.076, 8.824, 22.807], [1.876, 1.045, 16.359], [8.326, 7.711, 23.092], [3.021, 6.245, 20.482], [3.156, 2.63, 19.169], [4.825, 7.712, 23.093], [3.077, 5.047, 24.2], [1.319, 2.296, 20.929], [1.327, 6.343, 24.568], [4.753, 7.753, 13.624], [6.606, 6.076, 20.436], [9.651, 8.727, 16.343], [2.988, 7.746, 19.142], [1.184, 8.772, 19.175], [1.266, 7.494, 20.939], [8.327, 3.904, 24.624], [6.563, 7.532, 19.044], [10.073, 6.295, 22.612], [6.422, 9.187, 14.959], [8.326, 2.461, 23.099], [4.826, 1.815, 21.05], [1.326, 3.901, 24.627], [3.069, 1.046, 22.613], [6.348, 2.71, 19.215], [3.076, 6.296, 22.613], [10.072, 1.045, 22.614], [2.991, 1.14, 20.496], [4.826, 9.152, 24.62], [6.573, 1.046, 22.613], [8.308, 3.482, 18.841], [8.364, 4.946, 20.433], [1.323, 1.093, 24.572], [6.578, 6.296, 22.61], [6.579, 3.574, 22.81], [3.075, 10.299, 24.198], [6.583, 8.613, 13.069], [3.296, 10.487, 16.965], [3.62, 10.631, 13.448], [6.175, 7.027, 16.144], [2.03, 3.645, 17.003], [3.497, 10.382, 18.959], [8.261, 4.032, 16.927], [6.517, 7.25, 11.878], [4.768, 8.181, 15.419], [4.841, 5.288, 12.575], [2.638, 10.242, 11.977], [1.198, 6.372, 16.823], [7.629, 9.343, 17.445], [9.313, 0.686, 15.552], [4.616, 8.978, 17.179], [2.886, 5.332, 16.653], [8.454, 10.285, 20.784], [10.528, 4.194, 15.436], [4.2, 1.622, 16.66], [2.862, 2.422, 15.722], [5.222, 10.328, 12.524], [4.768, 4.757, 16.971], [7.714, 8.174, 15.939], [3.586, 5.861, 13.759], [0.743, 8.288, 15.784], [1.728, 9.087, 17.211], [0.881, 9.701, 14.581], [8.935, 10.7, 17.251], [3.388, 1.773, 13.971], [6.65, 5.027, 18.571], [3.091, 4.449, 14.896], [8.32, 5.511, 13.543], [6.783, 5.185, 16.588], [8.402, 6.414, 16.464], [6.478, 4.373, 14.935], [10.046, 5.47, 16.601]]}, "run_times": ["melt and quench of 2 cells with the learned potential PET-MAD, 64 runs (180 atoms): 2,387 to 5,662 s each on 4 vCPUs (AMD EPYC, Intel Xeon).", "r²SCAN relaxation, 128 runs (180 atoms): 97 to 650 s each on 16 vCPUs (AMD EPYC, Intel Xeon).", "HSE06 single point, 4 runs (180 atoms): 464 to 600 s each on 16 vCPUs (AMD EPYC)."]}